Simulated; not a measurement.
{"formula": "Li2O2", "space_group": "Pnma", "property": "band gap", "method": {"name": "HSE06, without phonons or spin–orbit coupling, but for the values that name the coupling", "program": "dft"}, "notes": ["HSE06's band edges were sought on its k-mesh, at points where the ground state's bands lie at or near their edges, and where its own levels pointed to a narrower gap. So a place that symmetry doesn't fix is usually taken from those bands, and is only rough.", "Coordinates of k are in the reciprocal axes of the conventional cell."], "caution": "The crystal's structure or ground state is in some doubt; see the notes after the results.", "structure": {"cell": {"a": 5.306, "b": 3.955, "c": 6.134}, "sites": [["Li", "4c", 0.0693, 0.25, 0.1373], ["Li", "4c", 0.0981, 0.25, 0.6104], ["O", "8d", 0.2489, 0.5588, 0.3765]], "relaxed_in": "r²SCAN", "starting_structure": "a calculated one from the Alexandria database"}, "values": {"band_gap_eV": 4.3, "gap_type": "indirect", "valence_top_at": "Γ", "conduction_bottom_at": "zone-boundary point k = (0, 0.5, 0)", "least_direct_gap_eV": 5.3, "least_direct_gap_at": "near k = (0.03, 0.47, 0.03)", "band_gap_with_spin_orbit_eV": 4.29}, "measured": ["Measured on Li2O2 (P63/mmc): optical gap 3.0 eV (powder, 295 K, UV/Vis diffuse reflectance)."], "ground_state": {"method": "r²SCAN", "program": "dft", "energy_above_hull_meV_per_atom": 15, "band_gap_eV": 2.68, "magnetic_order": "none"}, "notes_on_the_results": {"notes": ["The gap with spin–orbit coupling is HSE06's, less the 0.01 eV that the coupling takes from the gap in r²SCAN on this structure.", "The remaining notes are on the crystal's structure and ground state.", "The crystal lies 15 meV per atom above another structure of this formula, one from the Materials Project in space group P6_3/mmc."], "on_the_method": {"known_error": "In our tests on crystals other than halides to which it gave 4 to 6 eV, HSE06 missed 14 measured band gaps by 0.4 eV on average, nearly always too narrow, and 28 edges of absorption by as much, either way."}}, "run_times": {"this_property": ["HSE06 single point with band energies (16 atoms, 72 k-points, bands at 5 k-points): 14 s on 16 vCPUs (AMD EPYC).", "r²SCAN+SOC single point with band energies (16 atoms, 72 k-points, with a search for the band edges over many further k-points): 7 s on 16 vCPUs (AMD EPYC).", "Together these used 5.6 vCPU-minutes.", "Of these, the runs added for a study of the band edges with spin–orbit coupling (methods run: r²SCAN+SOC) used 1.9 vCPU-minutes.", "A calculation may also rest on runs that weren't added for it."]}}